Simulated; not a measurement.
{"formula": "SrCa2Pd2", "space_group": "C2/c", "property": "orbital make-up of the electronic states", "method": {"name": "r²SCAN, with Löwdin's projections of the states", "program": "our DFT code", "known_error": "In our tests on 61 crystals, our DFT code and VASP agreed within 0.05 eV on a centre and 1 point on a share nine times in ten, but another choice of orbitals often changes a share by 10 to 60% of itself, and typically moves a centre by 0.1 eV, or by 0.3 for an early metal's d and 0.7 for a metal's p."}, "notes": ["Our DFT code projects the states on free atoms' orbitals, made orthogonal by Löwdin's method, and our own script averages over energy, so counts and shares are approximate.", "A shell's centre is the mean energy of the middle 80% of its filled states, over all its element's atoms, and its marks are the means around their 10% and 90% points. Its count includes its share of the bonds, so a formally empty shell has one too.", "Energies are from the Fermi level, and states are counted down to −12 eV. A shell may have gaps between its marks, so its centre is a mean and needn't be a level. Weight in a distant band can pull a mark far out, and the centre too.", "Densities of states are of both spins, and are converged to about 5%, except beside narrow peaks and in dips. Those at the Fermi level are averaged over about 0.1 eV, so beside a steep edge they take in its tail.", "The rest of the states lies in shells that aren't named, such as most elements' outer s, or in no orbital, as between the atoms. Most metals' empty p shells aren't projected on, so their neighbours' counts and shares take in part of that weight.", "The empty d shells of Sr and Ca are projected on for the shares, and not for the counts.", "The d shells of Sr and Ca are wide enough to take in part of the neighbours' states, so their weight at the Fermi level can be too high."], "structure": {"cell": {"a": 13.365, "b": 6.3, "c": 8.206, "beta": 122.75}, "sites": [["Sr", "4e", 0, 0.1376, 0.25], ["Ca", "8f", 0.1971, 0.3934, 0.7848], ["Pd", "8f", 0.0617, 0.3294, 0.9573]], "relaxed_in": "r²SCAN", "starting_structure": "a calculated one from the Alexandria database"}, "values": {"filled_shells": {"Pd 4d": {"electrons_per_atom": 9.7, "centre_eV": -2.77, "lower_mark_eV": -3.4, "upper_mark_eV": -2.0}}, "states_at_the_fermi_level_per_eV_per_atom": 0.5, "mean_states_per_eV_per_atom_in_ranges_from_the_fermi_level": {"−1.5 to 0 eV": 0.42, "−0.3 to 0 eV": 0.48, "0 to 0.3 eV": 0.52, "0 to 1.5 eV": 0.68}, "shares_at_the_fermi_level_percent": {"Ca 3d": 31, "Sr 4d": 23, "Pd 4d": 8, "the rest": 38}, "states_at_the_fermi_level_per_eV_per_atom_of_its_element": {"Sr 4d": 0.56, "Ca 3d": 0.39, "Pd 4d": 0.096}}, "ground_state": {"method": "r²SCAN", "program": "our DFT code", "energy_above_hull_meV_per_atom": 77, "magnetic_order": "none"}, "notes_on_the_results": {"notes": ["Within 1.5 eV of the Fermi level the density of states, per eV and atom and averaged over about 0.1 eV, is highest (1.13) at the upper end of that range. Within 1.5 eV of the Fermi level it is lowest (0.33) at −0.60 eV."]}, "run_times": {"this_property": ["Our DFT code, r²SCAN single point with density of states, 2 runs (10 atoms, 7×7×7 k-mesh, 13×13×13 k-mesh for the density of states): 45 s to 2.2 min each on 16 vCPUs.", "Of these, the runs added for the analysis of the shells (methods run: r²SCAN) used 12 vCPU-minutes.", "Of these, the runs added for the analysis of the Fermi level (methods run: r²SCAN) used 35 vCPU-minutes.", "A calculation may also rest on runs that weren't added for it."]}}